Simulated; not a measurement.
{"formula": "Na2PbMgF6", "space_group": "R3", "property": "refractive index and optical absorption", "method": {"name": "r²SCAN by independent particles, moved to HSE06's gap, without excitons, local fields, phonons or spin–orbit coupling", "program": "dft", "known_error": "In our tests on 54 crystals with direct gaps over 1.2 eV, it missed the refractive index measured below the gap by 3% on average, while Abbe numbers were about a quarter too high, and absorption near the edge was often only half the measured."}, "notes": ["If p, d or f levels of Pb form a band edge, spin–orbit coupling mixes them, which can shrink the spread between polarisations.", "The onsets share the error of HSE06's gap. In our tests on ten halides of Tl or Pb, HSE06 without spin–orbit coupling missed the measured gap by 0.3 eV on average, either way.", "In our tests on five halides of Tl or Pb, HSE06's gap with the coupling was 0.4 to 1.0 eV narrower than the measured one.", "Coordinates of k are in the reciprocal axes of the conventional cell.", "The remaining notes are on the crystal's structure and ground state.", "Without spin–orbit coupling, the gap in r²SCAN of a halide of Tl or Pb is typically about 10% too narrow.", "With spin–orbit coupling a gap in r²SCAN is usually too narrow, so it needn't be nearer the real one than the gap without."], "caution": "Some of these results are doubtful; see the notes after them.", "values": {"refractive_index_at_long_wavelengths": 1.53, "electronic_permittivity": 2.33, "refractive_index_at_589_nm": 1.54, "birefringence_at_long_wavelengths": 0.005, "birefringence_at_589_nm": 0.004, "abbe_number": 44, "onset_of_direct_absorption_at_1_per_μm_eV": 6.18, "onset_above_band_gap_eV": 0.03, "onset_of_direct_absorption_at_10_per_μm_eV": 6.63, "direct_absorption_at_589_nm_per_μm": 0, "efficiency_of_an_ideal_solar_cell_0.5_μm_thick_by_direct_absorption_percent": 0.0}, "structure": {"cell": {"a": 5.696, "c": 15.016}, "sites": [["Na", "3a", 0, 0, 0], ["Na", "3a", 0, 0, 0.4893], ["Pb", "3a", 0, 0, 0.2119], ["Mg", "3a", 0, 0, 0.6984], ["F", "9b", 0.0166, 0.2783, 0.6106], ["F", "9b", 0.0145, 0.6377, 0.4309]], "relaxed_in": "r²SCAN", "starting_structure": "a calculated one from the Alexandria database"}, "ground_state": {"method": "r²SCAN", "program": "dft", "energy_above_hull_meV_per_atom": 58, "magnetic_order": "none"}, "notes_on_the_results": {"notes": ["Every transition is moved up by 0.94 eV, which makes the least direct gap 6.18 eV, as in HSE06. The band gap in HSE06 is 6.15 eV, and without phonons nothing is absorbed between the two.", "The transition across r²SCAN's least direct gap, at the zone-boundary point k = (0, 0, 1.5), is allowed: its Kane energy 2|p|²/m is 1.95 eV, as a mean over polarisations (0.00 across c and 5.8 along c).", "Some polarisation reaches 1 per μm at 6.18 eV, and at 6.67 eV all of them do, a spread of 0.49 eV. By axis, it is first reached at 6.67 eV across c and 6.18 eV along c.", "Up to 13 eV, the mean ε₂, smoothed by 0.1 eV, has peaks of 3.1 at 7.0 eV, 2.6 at 7.5 eV, 2.2 at 8.7 eV and 2.1 at 9.5 eV.", "Spin–orbit coupling, which is left out, narrows the least direct gap by 0.40 eV, and may move the onsets by as much."]}, "run_times": {"this_property": ["HSE06 single point with band energies (10 atoms, 50 k-points, bands at 3 k-points): 25 s on 16 vCPUs (Intel Xeon).", "r²SCAN single point with independent-particle optics (10 atoms, 5×5×5 k-mesh, 73 bands, k·p interpolation between the k-points): 40 s on 4 vCPUs (Intel Xeon).", "r²SCAN single point with independent-particle optics (10 atoms, 5×5×5 k-mesh, 1 k-point for the optics, 20 empty bands): 17 s on 4 vCPUs (Intel Xeon).", "Together these used 10 vCPU-minutes."]}}